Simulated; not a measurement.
{"material": "ReSi", "space_group": "P2_13 (198)", "method": "Plane-wave PAW DFT in our DFT code, on a perfect, fully ordered crystal, which may really be disordered, or stable only at another pressure or temperature. The main method, r²SCAN, relaxed it at 0 K within its space group, and searched its primitive cell for a lower electronic or magnetic state. Its Fermi surface is in r²SCAN, PBEsol, LAK (the meta-GGA of Lebeda, Aschebrock and Kümmel), HSE06 and r²SCAN with spin–orbit coupling, all from that structure and any moments, with no further search. Spin–orbit coupling is left out unless it's named. The interpolated bands were cut into sheets at a row of energies, for a thermal mean at 295 K, and Chambers's formula was summed over the electrons' semiclassical orbits on them, without magnetic breakdown. Except in any section on phonons, the scattering isn't calculated. Every state is assumed to have either the same mean free path λ or the same relaxation time, whose size then cancels from the weak-field Hall coefficient.", "definitions": "The Hall tensor R is that of E = (R B) × J, and is negative for electrons. Its mean is a third of its trace. The Hall density is 1/|eR|, from that mean, and counts the carriers only for a single round pocket. ρλ is the resistivity times an equal path, and its mean is that of the mean conductivity. The Hall mobility is the size of the mean R over the mean resistivity, so in an anisotropic metal it mixes directions. It's left out where the anisotropy is extreme, or puts it above the mobility for every choice of axes. The ballistic conductance is per area of the named plane. x lies along a, y in the plane of a and b, and z at right angles to both.", "tests": "Our tests, as shares of a Hall tensor's largest component (or of 0.5e-10 m³/C, if that is more), for assumed scattering: in the main method, finer meshes and sheets moved about 4,000 metals' tensors at 0 K by a median 0.3%, about one in 100 by over 10%, and the worst by 56%. Our own sum over the triangles stands in for the orbits where the usual sheets failed, where ρλ differs over tenfold between directions, or where the tensors at 0 and 295 K lie very far apart. In PBEsol, VASP with BoltzTraP2 repeated 131 cells of up to 8 atoms within a median 2.5% for equal paths and 5% for equal times, though a tenth were over about 20% off, and the worst 73%. The finer settings moved the mean transverse magnetoresistance at 100 T nm by a median 0.3% of itself and up to 20%, where it's over 0.001%. HSE06's k-mesh is twice as coarse as the others', and neither it nor the phonons' meshes were tested.", "lab_check": "Our Hall coefficients missed their lab check, which was fixed beforehand for equal paths. In 15 nonmagnetic compounds at room temperature, two of them silicides and none an aluminide, the main method's differed from the measured ones by a median 59%, with one sign wrong, and 5 of 14 elements' signs were wrong too. For equal times the compounds' differed by 57%, with no sign wrong. With the phonons' own scattering they differed by 39%, with no sign wrong, in the 14 that gave a value. Most of the measurements are of films or were read off figures, and three doubtful ones were left out. Other studies of three of our worst misses, which we looked for only afterwards, differ from those used by up to tenfold and lie nearer to ours, so these figures may overstate our errors up to twofold.", "series": ["Crystals in P2_13 with 4 Si and 4 X in the primitive cell: Hall coefficients"], "doubts": ["Some of these results are doubtful; see the notes after them."], "with_the_phonons'_scattering": "Its phonons weren't calculated, so its stability is unchecked too.", "Hall_coefficient_at_295_K_for_assumed_scattering_1e-10_m3_C": {"r²SCAN": {"equal_mean_free_paths": 0.297, "equal_relaxation_times": -0.336}, "PBEsol": {"equal_mean_free_paths": 0.25, "equal_relaxation_times": -0.419}, "LAK": {"equal_mean_free_paths": 0.292, "equal_relaxation_times": -0.377}, "HSE06": {"equal_mean_free_paths": 0.273, "equal_relaxation_times": -0.426}, "r²SCAN with spin–orbit coupling": {"equal_mean_free_paths": 0.264, "equal_relaxation_times": 0.169}}, "its_mean_for_equal_paths": {"sign": "All 5 methods with a value have it positive, though they share that assumption.", "range_across_methods_1e-10_m3_C": 0.047, "as_percent_of_their_mean_size": 17.0, "equal_times_give_the_opposite_sign_in": ["r²SCAN", "PBEsol", "LAK", "HSE06"]}, "from_that_mean": {"r²SCAN with spin–orbit coupling": {"sign": "as of holes", "Hall_density_1e22_per_cm3": 23.6, "Hall_density_per_atom": 3.2, "Hall_mobility_for_each_nm_of_path_cm2_V_s": 0.191}}, "by_band_in_r²SCAN_for_equal_paths": {"about": "The bands near the Fermi level, upwards in energy, but for those with next to no part. Two that a screw axis sticks together on a face of the zone count as one.", "bands": [{"percent_of_the_conductivity": 4.7, "part_of_the_mean_Hall_coefficient_1e-10_m3_C": 0.457}, {"percent_of_the_conductivity": 46.5, "part_of_the_mean_Hall_coefficient_1e-10_m3_C": 2.1}, {"percent_of_the_conductivity": 48.9, "part_of_the_mean_Hall_coefficient_1e-10_m3_C": -2.25}]}, "magnetoresistance": {"about": "The rise of the resistivity in a field, in % and to no finer than 0.001, for equal paths. It depends only on the field times the path. A mean is over fields and currents along x, y and z. These values have no lab check.", "transverse_mean": {"r²SCAN": {"100 T nm": 0.52, "1000 T nm": 25.0}, "PBEsol": {"100 T nm": 0.55, "1000 T nm": 26.0}, "LAK": {"100 T nm": 0.51, "1000 T nm": 25.0}, "HSE06": {"100 T nm": 0.4, "1000 T nm": 23.0}, "r²SCAN with spin–orbit coupling": {"100 T nm": 0.91, "1000 T nm": 32.0}}, "longitudinal_mean": {"r²SCAN": {"100 T nm": 0.16, "1000 T nm": 7.8}, "PBEsol": {"100 T nm": 0.18, "1000 T nm": 8.2}, "LAK": {"100 T nm": 0.15, "1000 T nm": 7.2}, "HSE06": {"100 T nm": 0.14, "1000 T nm": 7.3}, "r²SCAN with spin–orbit coupling": {"100 T nm": 0.33, "1000 T nm": 8.8}}}, "Fermi_surface": {"r²SCAN": {"rho_lambda_1e-16_ohm_m2": 13.2, "mean_speed_1e5_m_s": 3.57, "ballistic_conductance_1e15_S_m2": {"(001)": 0.581, "(110)": 0.556, "(111)": 0.572}}, "PBEsol": {"rho_lambda_1e-16_ohm_m2": 13.1, "mean_speed_1e5_m_s": 3.41, "ballistic_conductance_1e15_S_m2": {"(001)": 0.584, "(110)": 0.56, "(111)": 0.575}}, "LAK": {"rho_lambda_1e-16_ohm_m2": 13.1, "mean_speed_1e5_m_s": 3.65, "ballistic_conductance_1e15_S_m2": {"(001)": 0.582, "(110)": 0.56, "(111)": 0.577}}, "HSE06": {"rho_lambda_1e-16_ohm_m2": 14.8, "mean_speed_1e5_m_s": 4.41, "ballistic_conductance_1e15_S_m2": {"(001)": 0.521, "(110)": 0.494, "(111)": 0.503}}, "r²SCAN with spin–orbit coupling": {"rho_lambda_1e-16_ohm_m2": 13.9, "mean_speed_1e5_m_s": 3.12, "ballistic_conductance_1e15_S_m2": {"(001)": 0.549, "(110)": 0.537, "(111)": 0.539}}}, "at_0_K": {"Hall_coefficient_1e-10_m3_C": {"r²SCAN": {"equal_mean_free_paths": 0.473, "equal_relaxation_times": -0.362}}, "largest_change_of_a_component_with_finer_meshes_and_sheets_in_r²SCAN": {"equal_mean_free_paths": {"1e-10_m3_C": 0.003, "percent_of_the_largest_component": 0.6}, "equal_relaxation_times": {"1e-10_m3_C": 0.004, "percent_of_the_largest_component": 1.0}}}, "copper_calculated_likewise": {"Hall_coefficient_at_295_K_1e-10_m3_C": {"with_the_phonons'_scattering": {"r²SCAN": -0.399, "PBEsol": -0.389, "RPBE": -0.477}, "equal_mean_free_paths": {"r²SCAN": -0.357, "PBEsol": -0.358, "LAK": -0.35, "HSE06": -0.375}, "equal_relaxation_times": {"r²SCAN": -0.452, "PBEsol": -0.453, "LAK": -0.444, "HSE06": -0.472}}, "transverse_magnetoresistance_at_100_T_nm_percent": {"r²SCAN": 0.027, "PBEsol": 0.027, "LAK": 0.027, "HSE06": 0.028}}, "structure_in_r²SCAN": {"conventional_cell": {"lengths_A": [4.7689, 4.7689, 4.7689], "angles_deg": [90.0, 90.0, 90.0]}, "primitive_vectors_A": [[4.7689, 0.0, 0.0], [0.0, 4.7689, 0.0], [0.0, 0.0, 4.7689]], "fractional_sites": [["Re", 0.1159, 0.1159, 0.1159], ["Re", 0.3841, 0.8841, 0.6159], ["Re", 0.8841, 0.6159, 0.3841], ["Re", 0.6159, 0.3841, 0.8841], ["Si", 0.4055, 0.4055, 0.4055], ["Si", 0.0945, 0.5945, 0.9055], ["Si", 0.5945, 0.9055, 0.0945], ["Si", 0.9055, 0.0945, 0.5945]]}, "notes_on_the_results": {"doubts": ["In HSE06 the program warned of a possible lower state, with a gap or unpaired spins, though true metals can get that warning too. None was searched for.", "The mean Hall coefficient's sign depends on the scattering: r²SCAN's for equal paths is the opposite of that for equal times, and so may be wrong.", "In r²SCAN its bands' parts of the mean Hall coefficient for equal paths nearly cancel, so unequal scattering could change even its sign."]}, "run_times": ["r²SCAN relaxation of the crystal, with a search for lower electronic states, in our DFT code (8 atoms): 45 s on 32 vCPUs (AMD EPYC).", "r²SCAN Fermi sheets at 295 K, with their orbits in a magnetic field, in our DFT code (8 atoms): 40 s on 16 vCPUs (Intel Xeon).", "r²SCAN Fermi sheets at 0 K, with their orbits in a magnetic field, in our DFT code, 2 runs (8 atoms): 11 to 16 s each on 16 vCPUs (AMD EPYC).", "PBEsol Fermi sheets at 295 K, with their orbits in a magnetic field, in our DFT code (8 atoms): 22 s on 16 vCPUs (AMD EPYC 9R45).", "LAK Fermi sheets at 295 K, with their orbits in a magnetic field, in our DFT code (8 atoms): 23 s on 16 vCPUs (AMD EPYC 9R45).", "HSE06 Fermi sheets at 295 K, with their orbits in a magnetic field, in our DFT code (8 atoms): 68 s on 16 vCPUs (AMD EPYC 9755).", "r²SCAN with spin–orbit coupling Fermi sheets at 295 K, with their orbits in a magnetic field, in our DFT code (8 atoms): 145 s on 16 vCPUs (AMD EPYC)."]}